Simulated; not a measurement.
{"stack_from_the_bottom_up": "Mo(110) | Pd2Al3(11-20)", "subject": "The electrical resistance and the adhesion of a clean, sharp join of two conductors, as at the floor of a via in a chip's wiring.", "series": ["Sharp joins with Mo(110) (what changes is the other conductor, and with it the match of the lattices)", "Sharp joins with Pd2Al3(11-20) (what changes is the other conductor, and with it the match of the lattices)"], "method": {"structure": "Plane-wave PAW r²SCAN in our DFT code, at 0 K, with a smooth cutoff centred on 450 eV and no spin–orbit coupling. The slab has 105 atoms and 76 Å², with vacuum beyond it and a dipole correction. Its crystals share one plane lattice, at which each bulk was relaxed along the normal. Each lead's outer planes keep that bulk's spacing, and the upper ones move as one block. The rest was relaxed with 10 k-points in the plane and 0.2 eV of Gaussian smearing, without spin.", "search": "The learned potentials PET-MAD-XS and PET-MAD proposed forms, in 405 relaxations and short anneals. Those varied each crystal's translation and twin, and the number of each lead's atoms at its face (by whole formula units), which come from or go to its bulk. 2 of 2 independent searches ended within 0.01 J/m² of PET-MAD's lowest. r²SCAN relaxed 5 forms, and the lowest that kept both leads' crystals whole is given, whose start PET-MAD had put 0.04 J/m² over its own. The faces, their terminations and orientation, and the repeat were chosen, and not searched. The interfaces were kept sharp, so mixing and reaction weren't tried.", "resistance": "Landauer transmission at zero bias between two semi-infinite perfect crystals, from plane-wave PAW DFT in our DFT code, in r²SCAN, PBEsol and LAK (the meta-GGA of Lebeda, Aschebrock and Kümmel), all on one structure. The junction's potential comes from a slab of 210 atoms, with about 15 Å or more of each crystal, k-points that span 38 Å or more, a Gaussian smearing of 0.1 eV and no search for lower electronic states. Each crystal's potential comes from a bulk run of its own. The plane waves fade out smoothly around 450 eV in r²SCAN, 360 eV in PBEsol and 570 eV in LAK. The conductance per area, G, is averaged over the electrons' energies at 300 K, with the atoms at rest, and is summed over 74 inequivalent k-points in r²SCAN, on a fixed mesh of 18×8. With G₁ and G₂ the perfect crystals' ballistic conductances, the specific resistance is 1/G − (1/G₁ + 1/G₂)/2, a formula that takes the arriving electrons' directions to be randomised. 1 fΩ m² is 10⁻¹⁵ Ω m².", "adhesion": "The work of adhesion parts two materials. A bare lead is left with a perfect, pure face, for which any atoms come from or go to its bulk. Each half keeps the stack's plane lattice, and was shaken and relaxed by r²SCAN, with no search for reconstructions. The energies are single points with 22 k-points and 0.15 eV of smearing, extrapolated to none, each with a search for lower electronic states, which tries other magnetic orders in r²SCAN only. PBEsol and RPBE use r²SCAN's structures, scaled evenly to their own mean volume of the two leads."}, "checks_and_errors": {"resistance": "This method missed its lab check. On sharp joins of 27 pairs of elemental metals, the main method differed from the resistances measured in cold, mostly sputtered multilayers by a factor of 1.8 on average, with 16 too high, and several off by over threefold. A magnet counted by a quarter of the sum of its two spins' resistances. Without the 4 pairs that mix most in those samples the mean factor was 1.6. Where two pairs' measurements differ by over 75%, it ordered them rightly 83% of the time. Through a layer of h-BN it was many orders of magnitude under the one measurement, whose transferred sheet may not have been in clean contact. We found no usable measurement for a conducting liner, a residue or a compound's join. As a second code, SIESTA with TBtrans repeated 88 of our smaller junctions in PBEsol, on the same structures and by the same formula. Of those, 53 had a liner or residue, and 81 were drawn at random. It gave no result on 2 more. It hadn't finished 2 more. Our DFT code's whole resistance differed from SIESTA's by a median 1.9%, and by at most 17%.", "adhesion": "Works of adhesion missed our lab check, on 12 similar pairs, nearly all with Cu. Clean cells at 0 K differed from the measurements, most of which were made hot, by 99% of their size on average (10 too high).", "our_tests_of_these_stacks": "In 12 stacks, longer leads with refined k-points moved the resistance by under 4%, but by 9% through graphene. In eight, denser k-points moved the work by under 1%. Relaxing 4 Å more of each lead moved the work by up to 3%, and the resistance by up to 4% in six joins and by 5, 9 and 21% through three crystalline films. In 12 joins drawn at random, a search of twice the effort from another seed found a form over 0.01 J/m² lower once, by 0.02 J/m². Another orientation can change both values far more. ", "limits": "A real join is often rough, mixed or contaminated. A small repeat has no widely spaced misfit dislocations, and fixes the crystals' orientation and strain."}, "layers_in_r²SCAN": {"lower Mo": {"crystal": "bcc", "surface_cells": 11, "principal_strains_in_the_plane_percent": [-0.6, -0.6], "strain_along_the_normal_percent": 0.5}, "upper Pd2Al3": {"crystal": "D513", "surface_cells": 2, "principal_strains_in_the_plane_percent": [0.6, 0.6], "strain_along_the_normal_percent": -0.5, "least_angle_between_its_closest_rows_and_those_of_the_crystal_below_deg": 8}, "atoms_added_to_the_lower_and_the_upper_lead's_perfect_face": [0, 0]}, "resistance": {"by_method": {"r²SCAN": {"specific_resistance_fOhm_m2": 2.38, "conductance_per_fOhm_m2": 0.2671, "perfect_crystal's_ballistic_conductance_per_fOhm_m2": {"lower Mo": 1.16, "upper Pd2Al3": 0.536}, "percent_of_channels_reflected": {"lower Mo": 77.0, "upper Pd2Al3": 50.2}, "percent_that_must_reflect_for_want_of_a_channel_at_the_same_wavevector_of_this_cell": {"lower Mo": 54.0, "upper Pd2Al3": 0.0}, "change_in_the_resistance_on_every_other_k_point_percent": -2.3}, "PBEsol": {"specific_resistance_fOhm_m2": 2.34, "conductance_per_fOhm_m2": 0.2731, "perfect_crystal's_ballistic_conductance_per_fOhm_m2": {"lower Mo": 1.2, "upper Pd2Al3": 0.55}, "percent_of_channels_reflected": {"lower Mo": 77.2, "upper Pd2Al3": 50.4}, "percent_that_must_reflect_for_want_of_a_channel_at_the_same_wavevector_of_this_cell": {"lower Mo": 54.0, "upper Pd2Al3": 0.0}, "change_in_the_resistance_on_every_other_k_point_percent": -3.6}, "LAK": {"specific_resistance_fOhm_m2": 2.44, "conductance_per_fOhm_m2": 0.2607, "perfect_crystal's_ballistic_conductance_per_fOhm_m2": {"lower Mo": 1.12, "upper Pd2Al3": 0.526}, "percent_of_channels_reflected": {"lower Mo": 76.8, "upper Pd2Al3": 50.5}, "percent_that_must_reflect_for_want_of_a_channel_at_the_same_wavevector_of_this_cell": {"lower Mo": 53.0, "upper Pd2Al3": 0.0}, "change_in_the_resistance_on_every_other_k_point_percent": -0.3}}, "range_across_methods_as_percent_of_their_mean": 4.4, "what_it_adds_to_a_via_of_10_by_10_nm_in_r²SCAN_ohm": 23.8, "specific_resistance_if_the_join_scattered_every_electron_at_random_from_r²SCAN's_leads_fOhm_m2": 1.36}, "adhesion": {"lower Mo | upper Pd2Al3": {"work_of_adhesion_J_m2": {"r²SCAN": 3.26, "PBEsol": 3.44, "RPBE": 2.73}, "work_functions_of_the_parted_faces_in_r²SCAN_eV": {"lower half": 4.57, "upper half": 4.79}}}, "with_copper_for_comparison": {"Cu(111) | Mo(110)": {"specific_resistance_fOhm_m2": {"r²SCAN": 1.46, "PBEsol": 1.39, "LAK": 1.53}, "work_of_adhesion_J_m2": {"r²SCAN": 3.58, "PBEsol": 3.82, "RPBE": 2.85}}, "Cu(111) | Pd2Al3(11-20)": {"specific_resistance_fOhm_m2": {"r²SCAN": 0.686, "PBEsol": 0.663, "LAK": 0.698}, "work_of_adhesion_J_m2": {"r²SCAN": 2.47, "PBEsol": 2.62, "RPBE": 1.84}}}, "bonds_and_charges_in_r²SCAN": {"lower Mo | upper Pd2Al3": {"spacing_of_the_two_first_layers_A": 2.26, "their_ranges_of_heights_A": [0.13, 0.21], "pairs_of_the_two_materials": {"Mo-Al": {"shortest_A": 2.59, "within_3.19_A": {"per_nm2": 24.9, "mean_A": 2.83}}, "Mo-Pd": {"shortest_A": 2.71, "within_3.41_A": {"per_nm2": 18.3, "mean_A": 2.97}}}, "atoms_at_the_interface": {"lower Mo": {"Mo": {"atoms": 11, "mean_bader_charge_e": -0.11}}, "upper Pd2Al3": {"Al": {"atoms": 6, "mean_bader_charge_e": 1.38}, "Pd": {"atoms": 4, "mean_bader_charge_e": -1.79}}}}, "the leads' deeper relaxed planes": {"lower Mo": {"Mo": {"atoms": 22, "mean_bader_charge_e": 0.02}}, "upper Pd2Al3": {"Al": {"atoms": 12, "mean_bader_charge_e": 1.76}, "Pd": {"atoms": 8, "mean_bader_charge_e": -2.64}}}, "net_bader_charge_e_per_nm2": {"lower Mo": -1.3, "upper Pd2Al3": 1.3}}, "structure": {"about": "The relaxed slab. Its first 22 atoms and its next 20 are perfect crystal, which the lower and the upper lead continue.", "cell_A": [[5.1938, 0.0, 0.0], [0.0, 14.6946, 0.0], [0.0, 0.0, 33.0]], "atoms_A": [["Mo", 0.472, 2.672, 8.74], ["Mo", 0.944, 5.343, 8.74], ["Mo", 1.416, 8.015, 8.74], ["Mo", 1.889, 10.687, 8.74], ["Mo", 2.361, 13.359, 8.74], ["Mo", 2.833, 1.336, 8.74], ["Mo", 3.305, 4.008, 8.74], ["Mo", 3.777, 6.679, 8.74], ["Mo", 4.249, 9.351, 8.74], ["Mo", 4.722, 12.023, 8.74], ["Mo", 0.0, 0.0, 8.74], ["Mo", 1.889, 3.34, 6.5], ["Mo", 2.361, 6.011, 6.5], ["Mo", 2.833, 8.683, 6.5], ["Mo", 3.305, 11.355, 6.5], ["Mo", 3.777, 14.027, 6.5], ["Mo", 4.249, 2.004, 6.5], ["Mo", 4.722, 4.676, 6.5], ["Mo", 0.0, 7.347, 6.5], ["Mo", 0.472, 10.019, 6.5], ["Mo", 0.944, 12.691, 6.5], ["Mo", 1.416, 0.668, 6.5], ["Al", 2.233, 14.538, 24.055], ["Al", 2.233, 7.19, 24.055], ["Al", 0.393, 2.298, 24.055], ["Al", 0.393, 9.646, 24.055], ["Al", 4.073, 4.735, 24.055], ["Al", 4.073, 12.082, 24.055], ["Pd", 3.05, 2.292, 24.055], ["Pd", 3.05, 9.639, 24.055], ["Pd", 1.416, 4.741, 24.055], ["Pd", 1.416, 12.088, 24.055], ["Al", 2.233, 3.517, 26.155], ["Al", 2.233, 10.864, 26.155], ["Al", 0.393, 5.972, 26.155], ["Al", 0.393, 13.319, 26.155], ["Al", 4.073, 8.408, 26.155], ["Al", 4.073, 1.061, 26.155], ["Pd", 3.05, 5.966, 26.155], ["Pd", 3.05, 13.313, 26.155], ["Pd", 1.416, 8.415, 26.155], ["Pd", 1.416, 1.068, 26.155], ["Mo", 1.424, 0.642, 15.507], ["Mo", 1.806, 3.301, 15.381], ["Mo", 2.303, 5.994, 15.386], ["Mo", 2.798, 8.657, 15.388], ["Mo", 3.408, 11.343, 15.48], ["Mo", 3.85, 14.051, 15.424], ["Mo", 4.282, 2.028, 15.391], ["Mo", 4.649, 4.69, 15.423], ["Mo", 5.13, 7.337, 15.477], ["Mo", 0.47, 10.015, 15.431], ["Mo", 1.056, 12.678, 15.39], ["Mo", 2.823, 1.321, 13.226], ["Mo", 3.294, 4.011, 13.2], ["Mo", 3.743, 6.679, 13.197], ["Mo", 4.258, 9.344, 13.218], ["Mo", 4.736, 12.017, 13.213], ["Mo", 0.039, 0.006, 13.223], ["Mo", 0.462, 2.67, 13.206], ["Mo", 0.908, 5.35, 13.216], ["Mo", 1.407, 8.02, 13.205], ["Mo", 1.91, 10.686, 13.215], ["Mo", 2.393, 13.357, 13.226], ["Mo", 4.248, 2.001, 10.976], ["Mo", 4.715, 4.674, 10.978], ["Mo", 5.188, 7.349, 10.977], ["Mo", 0.474, 10.023, 10.978], ["Mo", 0.952, 12.691, 10.979], ["Mo", 1.418, 0.664, 10.99], ["Mo", 1.883, 3.338, 10.977], ["Mo", 2.354, 6.014, 10.973], ["Mo", 2.829, 8.687, 10.973], ["Mo", 3.312, 11.356, 10.988], ["Mo", 3.781, 14.029, 10.98], ["Al", 3.052, 3.876, 17.599], ["Al", 1.863, 10.831, 17.649], ["Al", 0.751, 5.678, 17.632], ["Al", 5.175, 13.065, 17.72], ["Al", 4.135, 9.132, 17.602], ["Al", 3.325, 1.067, 17.614], ["Pd", 3.5, 6.436, 17.808], ["Pd", 2.64, 13.317, 17.735], ["Pd", 1.316, 8.317, 17.762], ["Pd", 0.334, 2.988, 17.77], ["Al", 2.174, 7.202, 19.864], ["Al", 2.286, 14.547, 19.863], ["Al", 0.345, 9.65, 19.927], ["Al", 0.428, 2.384, 20.133], ["Al", 3.876, 12.058, 19.874], ["Al", 4.227, 4.89, 19.873], ["Pd", 2.973, 9.648, 19.824], ["Pd", 3.117, 2.32, 19.78], ["Pd", 1.224, 12.126, 19.855], ["Pd", 1.588, 4.727, 19.817], ["Al", 2.162, 10.873, 21.943], ["Al", 2.359, 3.522, 21.973], ["Al", 0.34, 13.309, 21.964], ["Al", 0.448, 5.974, 21.988], ["Al", 4.051, 1.036, 21.981], ["Al", 4.054, 8.417, 21.964], ["Pd", 3.0, 13.307, 21.971], ["Pd", 3.096, 5.982, 21.955], ["Pd", 1.417, 1.063, 21.953], ["Pd", 1.401, 8.416, 21.967]]}, "run_times": ["r²SCAN relaxation of a bulk crystal, in our DFT code (1 atoms): 4 s on 8 vCPUs (AMD EPYC).", "r²SCAN relaxation of a bulk crystal, in our DFT code (5 atoms): 33 s on 16 vCPUs (Intel Xeon).", "r²SCAN relaxation of the bulk crystals on their common plane lattice, in our DFT code (5 atoms): 125 s on 16 vCPUs (Intel Xeon).", "search for the stack's forms with the learned potentials PET-MAD-XS and PET-MAD, 2 runs (105 atoms): 553 to 576 s each on 16 vCPUs (AMD EPYC).", "r²SCAN relaxation of the stack, in our DFT code, 5 runs (105 atoms): 310 to 794 s each on 16 vCPUs (AMD EPYC, Intel Xeon).", "r²SCAN single point, in our DFT code, 3 runs (50 to 105 atoms): 368 to 1,930 s each on 16 vCPUs (Intel Xeon).", "r²SCAN relaxation of one of the parted halves, in our DFT code, 2 runs (50 to 55 atoms): 50 to 126 s each on 16 vCPUs (AMD EPYC, Intel Xeon).", "PBEsol relaxation of a bulk crystal, in our DFT code (1 atoms): 6 s on 8 vCPUs (AMD EPYC).", "PBEsol relaxation of a bulk crystal, in our DFT code (5 atoms): 59 s on 16 vCPUs (Intel Xeon).", "PBEsol single point, in our DFT code, 3 runs (50 to 105 atoms): 144 to 897 s each on 16 vCPUs (Intel Xeon).", "RPBE relaxation of a bulk crystal, in our DFT code (1 atoms): 6 s on 8 vCPUs (AMD EPYC).", "RPBE relaxation of a bulk crystal, in our DFT code (5 atoms): 68 s on 16 vCPUs (Intel Xeon).", "RPBE single point, in our DFT code, 3 runs (50 to 105 atoms): 169 to 1,304 s each on 16 vCPUs (AMD EPYC, Intel Xeon, Intel Xeon 6975P-C).", "r²SCAN transmission in our DFT code (210 atoms): 97 s on one H100.", "PBEsol transmission in our DFT code (210 atoms): 88 s on one H100.", "LAK transmission in our DFT code (210 atoms): 130 s on one H100."]}